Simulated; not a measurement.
{"title": "GaH(g) → GaH*, on InN(10-10)", "sort": "adsorption of a growth species", "process": "epitaxy on InN from the vapour, or its doping, pretreatment or contamination", "equation": "GaH(g) → GaH*", "surface": "InN(10-10): the unreconstructed m-plane. It is clean. In the equation, * marks a group on the surface.", "molecules": ["gallium monohydride"], "series": [{"series": "adsorption of a growth species, as the crystal changes (reaction: GaH(g) → GaH*; face: (10-10); cover: none)", "what_changes": "the crystal", "here": "InN"}, {"series": "adsorption of a growth species, as the reaction changes (crystal: InN; face: (10-10); cover: none)", "what_changes": "the reaction", "here": "GaH(g) → GaH*"}, {"series": "adsorption of a growth species, as the face changes (reaction: GaH(g) → GaH*; crystal: InN; cover: none)", "what_changes": "the face", "here": "(10-10)"}], "method": {"slab": "The slab has 6 atomic layers, and was built at the bulk's r²SCAN+rVV10 lattice constants. Its lowest two layers are held, as is the underside's ending of H. The top's reconstruction and cover were chosen, and weren't tested against others. For this record DFT relaxed all but the 48 held atoms of the slab's 112 (In₄₈N₄₈H₁₆), in a periodic cell of 14.15 by 11.41 Å at 90° (1.61 nm²) that is 25 Å high.", "dft": "Plane-wave PAW DFT in our DFT code, with a cutoff of 510 eV (around which the plane waves fade out), a 2×2 mesh of k-points shifted from Γ by 0.5 and 0.5 of a step, Gaussian smearing of 0.02 eV and a dipole correction. Each gas is one molecule in a box, at the same cutoff. Structures were converged on r²SCAN+rVV10's own forces, to 0.03 eV/Å unless a doubt says otherwise, by our optimiser, in which a learned potential only chooses the next point. Each energy is then a single point with a search for lower electronic states, magnetic ones included. The values in HSE06-D3(BJ), rev-vdW-DF2 and RPBE are such single points on r²SCAN+rVV10's structures, and not those methods' own minima or saddles. RPBE has no dispersion term, so can put a state that dispersion binds, as it does a large adsorbed molecule, far too high.", "search": "Where a state's sites or forms were searched, that was done with the potential PET-MAD (PET-MAD-S 1.6, learned from r²SCAN without spin), with D3(BJ) added. DFT relaxed the lowest few, and its lowest is given, passing over any that were seen to have split or swapped atoms. A lower form may exist."}, "known_errors": ["This sort of step hasn't been checked against measurements. Where 17 of our saddles' energies from the gas were set against experiments, mostly for small molecules on silicon and metals, r²SCAN+rVV10 was off by 0.38 eV on average (70% of their mean size), and too low in 16. On the same structures the error was 0.30 eV (55%) in rev-vdW-DF2, 0.28 eV (51%) in RPBE.", "On our structures, mostly of non-metals, VASP's single points repeated 133 of r²SCAN+rVV10's barriers to 0.008 eV on average (1% of their mean size), and 159 reaction energies to 0.012 eV (1%). A finer k-mesh moved such values by under 0.01 eV on average (under 1%), and by 0.17 eV at most.", "Energies are electronic ones, extrapolated to no smearing, with no zero-point, thermal or entropy terms and no spin–orbit coupling. They hold for this slab and coverage, and the slab's size wasn't varied for this case."], "values": [{"quantity": "adsorption energy", "definition": "The energy with the molecule in the lowest place that was found, less that of the surface and the molecule apart, so it's negative where it binds. No path from the gas was calculated.", "eV": {"r²SCAN+rVV10": -3.05, "HSE06-D3(BJ)": -3.0, "rev-vdW-DF2": -2.62, "RPBE": -2.22}, "agreement": "The slab's 3 methods with dispersion agree on the sign, and span 0.43 eV, or 14% of r²SCAN+rVV10's value. RPBE, without dispersion, has the same sign as r²SCAN+rVV10."}], "states": {"about": "All of these are r²SCAN+rVV10's, unless a key names another method. An atom's number is its place in the cell, and a bonded neighbour is any atom within about 1.3 times the sum of the covalent radii, which at a saddle can be a mere contact. A slab's gap and edges are those of the whole thin slab at its k-points, surface states and underside included, so they aren't the material's own. Those points omit Γ, so they can overstate even the slab's gap, and serve only to compare states. Where a molecule has no bound empty level, its LUMO is a state of its box. The dipole is the whole cell's, and is positive where its positive end is on top.", "each": [{"state": "the surface", "formula": "In₄₈N₄₈H₁₆", "forms_relaxed_by_dft": 1, "gap_eV": {"r²SCAN+rVV10": 1.18, "HSE06-D3(BJ)": 1.79}, "band_edges_from_the_vacuum_eV": {"r²SCAN+rVV10": {"highest_filled": -5.41, "lowest_empty": -4.24}, "HSE06-D3(BJ)": {"highest_filled": -5.73, "lowest_empty": -3.94}}, "dipole_e_Å": 0.52}, {"state": "GaH in the gas", "formula": "GaH", "bonded_neighbours_Å": {"Ga1": "H2 1.67", "H2": "Ga1 1.67"}, "bader_charges_e": {"Ga1": 0.51, "H2": -0.51}, "homo_lumo_gap_eV": {"r²SCAN+rVV10": 3.02, "HSE06-D3(BJ)": 3.52}}, {"state": "GaH on the surface", "formula": "GaIn₄₈N₄₈H₁₇", "forms_relaxed_by_dft": 3, "bonded_neighbours_Å": {"Ga113": "H114 1.56, N7 1.92, In11 2.68", "H114": "Ga113 1.56"}, "bader_charges_e": {"Ga113": 0.81, "H114": -0.37}, "gap_eV": {"r²SCAN+rVV10": 0.89, "HSE06-D3(BJ)": 1.46}, "band_edges_from_the_vacuum_eV": {"r²SCAN+rVV10": {"highest_filled": -5.04, "lowest_empty": -4.15}, "HSE06-D3(BJ)": {"highest_filled": -5.33, "lowest_empty": -3.87}}, "dipole_e_Å": 0.56, "positions_Å": "N7 8.84 5.05 14.86; In11 8.84 8.53 15.00; Ga113 8.84 6.23 16.38; H114 8.84 5.52 17.77"}]}, "run_times": ["relaxations with the learned potential PET-MAD and D3(BJ) (114 atoms): 77 s on 8 vCPUs (AMD EPYC).", "r²SCAN+rVV10 relaxation in our DFT code, with the learned potential PET-MAD choosing the steps, 4 runs (112 to 114 atoms): 83 to 235 s each on 16 vCPUs (AMD EPYC, Intel Xeon).", "r²SCAN+rVV10 single point in our DFT code, with a search for lower electronic states, 4 runs (112 to 114 atoms): 180 to 292 s each on 16 vCPUs (AMD EPYC, Intel Xeon).", "rev-vdW-DF2 single point in our DFT code, with a search for lower electronic states, 2 runs (112 to 114 atoms): 213 to 334 s each on 16 vCPUs (AMD EPYC, Intel Xeon).", "RPBE single point in our DFT code, with a search for lower electronic states, 2 runs (112 to 114 atoms): 274 to 467 s each on 16 vCPUs (Intel Xeon).", "HSE06-D3(BJ) single point in our DFT code, with a search for lower electronic states (112 atoms): 26 s on one H100.", "r²SCAN+rVV10 relaxation of a molecule in our DFT code, with the learned potential PET-MAD choosing the steps (2 atoms): 13 s on 8 vCPUs (AMD EPYC).", "r²SCAN+rVV10 single point of a molecule in our DFT code, with a search for lower electronic states (2 atoms): 20 s on 8 vCPUs (AMD EPYC).", "rev-vdW-DF2 single point of a molecule in our DFT code, with a search for lower electronic states (2 atoms): 9 s on 8 vCPUs (AMD EPYC).", "RPBE single point of a molecule in our DFT code, with a search for lower electronic states (2 atoms): 7 s on 8 vCPUs (AMD EPYC).", "HSE06-D3(BJ) single point of a molecule in our DFT code, with a search for lower electronic states (2 atoms): 10 s on 8 vCPUs (AMD EPYC).", "ωB97M-V single point of a molecule in our DFT code, with a search for lower electronic states (2 atoms): 28 s on 8 vCPUs (AMD EPYC).", "HSE06-D3(BJ) single point in our DFT code, with a search for lower electronic states (114 atoms): 739 s on 16 vCPUs (AMD EPYC)."]}